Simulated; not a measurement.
{"property": "core-level binding energies and their shifts (XPS)", "surface": "Ru(0001), with a quarter layer of O in hcp hollows (2×2)", "species": "Br2 (bromine), after a reaction on the surface. It is split into 2 × Br (bonded to the surface's Ru). Within the adsorbate 1 Br–Br bond opened.", "structure_from": "r²SCAN+rVV10 in our DFT code relaxed it, after a search with a learned potential. That search was for the whole adsorbate and met this product on the way, so other products may lie lower, and the barrier to it wasn't calculated. In that functional it lies at -4.32 eV from the clean slab and the free adsorbate.", "series": ["Core levels of the products of the adsorption of the halogens on Ru(0001), with a quarter layer of O in hcp hollows (2×2), changing the halogen", "Core levels of the products of the adsorption of Br2 on the metals, nitrides and oxides that meet in selective deposition, changing the surface", "Core levels of the products of the adsorption of Br2 on Ru(0001), changing how the surface is ended"], "slab": "The slab was cut from the bulk crystal, with 4 atomic layers. The lowest 2 are held at the bulk's places. Here its cell has 64 Ru, 4 O and 2 Br in all, on 1.01 nm², which makes 0.99 of the added species per nm².", "definition": "A binding energy is the energy that takes one electron out of that atom's core shell, with the other electrons relaxed and the nuclei held, as in the main line of an X-ray photoelectron spectrum (XPS). It counts from the Fermi level. For a shift from a gas, the clean face's work function is added. A shift is this line less the other, so that a positive one is a higher binding energy. Its initial-state part is the change in the depth of the shell's Kohn–Sham level without a hole, and its final-state part is the rest, which is negative where the hole is better screened. Satellites, multiplets and vibrations are left out.", "method": "Plane-wave PAW DFT in VASP 6.6.1, in r²SCAN, RPBE and PBEsol, all on that one structure, with a cutoff of 450 eV, real-space projectors, Gaussian smearing of 0.15 eV, a shifted 3×3 mesh, and the Coulomb kernel cut off across the vacuum. The PAW files are Ru, O and Br_GW. Each energy is the difference of two self-consistent total energies, with and without the hole (ΔSCF). The hole is spherical and has no spin, and the rest of the core is frozen. The runs have no spin. The electron goes to the Fermi level. Our own classical correction, for a charge and its mirror image with the calculated dipole, takes out the repulsion of the hole's periodic images. Charges are Bader's, from critic2, and count the hole's own. They're only a rough guide to a shift, since a hole makes its atom's basin swell, and the border between two atoms of one element moves easily. So a species' gain of Bader electrons overstates what the hole draws from the slab, most of all where its atom is bonded to the surface. A bond here is a distance within about 0.4 Å of the sum of two covalent radii.", "scale": "The calculation gives only differences, so each functional is made to match one measured line of each element, which no shift depends on: Br 3d5/2 at 77.36 eV in HBr gas (as given by Beach, 1985); Ru 3d5/2 at 280 eV from the Fermi level in ruthenium (as given by the X-Ray Data Booklet).", "known_errors": "Our lab check was on faces of metals, clean and with atoms or small molecules. r²SCAN missed 19 measured shifts of the substrate's own top atoms by 0.07 eV on average, or 20% of their mean size (RPBE by 0.06 eV and PBEsol by 0.06 eV), and by 0.1 at most, and had the right sign in 15 of the 15 of 0.2 eV or more. It missed 34 binding energies by 0.20 eV on average, or 0.05% (RPBE by 0.26 eV and PBEsol by 0.27 eV), and by 0.7 at most. In a change of those from one species or surface to another it missed by 0.29 eV, or 23% of the changes' mean size. That met our own marks. On the molecules by which we chose the PAW files, r²SCAN's shifts differed on average from those of all-electron PySCF, whose whole core relaxes, by 0.08 eV for Br (3%; 4 molecules; 0.01 eV in the final-state part alone) and 0.34 eV for Ru (5%; 3 molecules; 0.07 eV in the final-state part alone). In tests on Al, Cu or Ru, a line moved by 0.02 eV on average and 0.07 at most with the holes twice as far apart, at the same coverage (6 holes, in PBEsol); by 0.01 eV on average and 0.02 at most with a finer k-mesh (6 holes, in PBEsol); by 0.04 eV on average and 0.14 at most with a cutoff of 600 eV and exact projectors (6 holes, in r²SCAN). At the top of a tall species the holes' distance moved one by 0.11 eV. No thicker slab of a metal was tested. No shift of a surface species from a free molecule was checked against measurements, and such a one also has the error of the face's vacuum level. The lines are for this coverage, and include the field of the species in the other cells. In three PBEsol tests outside metals, a quarter of the coverage moved a line by 0.14 to 0.37 eV, or 14 to 27% of the species' change to the vacuum level. A line also depends on its structure: bonds 0.02 Å shorter moved one molecule's Hf 4f by 0.22 eV.", "substrate": {"about": "Its own lines are of a hole in a supercell of 96 atoms of the bulk crystal, at the slab's calculated lattice. The scales' crystals have lattices of their own, so even a pure metal's line can differ a little from the one that sets its scale.", "binding_energy_eV": {"Ru 3d5/2": {"r²SCAN": 279.99, "RPBE": 280.0, "PBEsol": 279.99}}, "clean_face's_work_function_eV": {"r²SCAN": 5.21, "RPBE": 5.02, "PBEsol": 5.3}, "work_function_with_the_species_in_r²SCAN_eV": 4.99}, "lines": [{"line": "Br 3d5/2", "atom": "Br1", "which_is": "Br, bonded to 3 Ru of the surface", "atoms_like_it_with_itself": 2, "bond_lengths_ang": {"surface Ru": [2.58, 2.63, 2.65]}, "height_over_the_clean_face's_outermost_heavy_atom_ang": 1.0, "binding_energy_eV": {"r²SCAN": 68.89, "RPBE": 69.02, "PBEsol": 69.04}, "shifts": [{"from": "free Br2's Br bonded to Br", "eV": {"r²SCAN": -3.37, "RPBE": -3.35, "PBEsol": -3.12}, "initial-state_part_in_r²SCAN_eV": 0.07, "final-state_part_in_r²SCAN_eV": -3.44}], "in_r²SCAN": {"bader_charge_without_and_with_the_hole_e": [-0.3, 0.07], "species'_gain_of_bader_electrons_with_the_hole": 0.66, "range_of_the_like_atoms'_initial-state_shifts_from_this_one_eV": [0.0, 0.2], "correction_for_the_hole's_images_already_included_eV": -0.01}}, {"line": "Ru 3d5/2", "atom": "Ru2", "which_is": "surface Ru bonded to O and 9 Ru, and to Br of the species", "atoms_like_it_with_itself": 5, "bond_lengths_ang": {"O": [2.02], "Ru": "2.59 to 2.83", "species Br": [2.6]}, "height_over_the_clean_face's_outermost_heavy_atom_ang": -1.1, "binding_energy_eV": {"r²SCAN": 280.21, "RPBE": 280.19, "PBEsol": 280.2}, "shifts": [{"from": "the substrate's own line", "eV": {"r²SCAN": 0.21, "RPBE": 0.2, "PBEsol": 0.21}, "initial-state_part_in_r²SCAN_eV": 0.26, "final-state_part_in_r²SCAN_eV": -0.05}], "in_r²SCAN": {"bader_charge_without_and_with_the_hole_e": [0.3, -0.02], "range_of_the_like_atoms'_initial-state_shifts_from_this_one_eV": [-0.08, 0.0], "correction_for_the_hole's_images_already_included_eV": 0.0}}, {"line": "Ru 3d5/2", "atom": "Ru3", "which_is": "surface Ru bonded to 9 Ru, and to Br of the species", "atoms_like_it_with_itself": 1, "bond_lengths_ang": {"Ru": "2.56 to 2.74", "species Br": [2.58]}, "height_over_the_clean_face's_outermost_heavy_atom_ang": -1.2, "binding_energy_eV": {"r²SCAN": 279.53, "RPBE": 279.57, "PBEsol": 279.6}, "shifts": [{"from": "the substrate's own line", "eV": {"r²SCAN": -0.46, "RPBE": -0.42, "PBEsol": -0.4}, "initial-state_part_in_r²SCAN_eV": -0.39, "final-state_part_in_r²SCAN_eV": -0.07}], "in_r²SCAN": {"bader_charge_without_and_with_the_hole_e": [0.08, -0.22], "correction_for_the_hole's_images_already_included_eV": 0.0}}], "agreement_of_the_functionals": {"shifts_whose_sign_they_agree_on": 3, "shifts_whose_sign_they_disagree_on": 0, "their_mean_span": "0.11 eV, or 8% of the shifts' mean size"}, "clean_face's_top_atoms'_binding_energies_in_r²SCAN_eV": ["Ru bonded to O and 9 Ru, 1.1 Å deep: 280.10", "Ru bonded to 9 Ru, 1.2 Å deep: 279.49", "Ru bonded to 12 Ru, 3.2 Å deep: 280.20"], "structure": {"about": "In Å, with z along the outward normal. The atoms with lines are numbered, and the rest of the species and the slab's nearest atoms follow.", "cell_ang": [[10.788, 0.0, 0.0], [-5.394, 9.343, 0.0], [0.0, 0.0, 19.0]], "atoms": ["Br1 0.00 0.00 0.00", "Ru2 -3.90 -0.63 -2.11", "Ru3 -1.18 -0.68 -2.19", "Br -3.91 0.89 0.01", "O -3.88 -2.31 -0.99", "Ru -1.20 -2.26 -4.21", "Ru 0.18 0.12 -4.21", "Ru -2.57 0.12 -4.20", "Ru -5.22 0.11 -4.20", "Ru -5.21 1.64 -2.10", "Ru -2.61 1.65 -2.12", "Ru 1.52 -0.61 -2.06", "Ru 0.24 1.63 -2.08", "Ru -3.89 -2.23 -4.25", "Ru 0.07 -3.08 -2.14", "Ru -2.46 -3.06 -2.13", "Ru -6.61 -0.68 -2.22", "Ru -5.32 -3.05 -2.14", "O 1.54 -2.35 -1.00", "O -1.20 2.56 -1.02", "O -6.66 2.49 -0.98"]}, "run_times": ["the ground state of a slab in VASP, in PBEsol and then RPBE and then r²SCAN (70 atoms): 1,692 s on 16 vCPUs (AMD EPYC).", "a core hole of a slab in VASP, in PBEsol and then RPBE and then r²SCAN, 3 runs (70 atoms): 1,123 to 1,759 s each on 16 vCPUs (AMD EPYC, Intel Xeon)."]}